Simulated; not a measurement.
{"property": "capture of carriers at a defect's level", "host": "bixbyite Y₂O₃", "formula": "Y2O3", "space_group": "Ia-3", "defect": "Co on a site of Y", "symbol": "Co_Y", "level": "(+1/0)", "lies_on": "site 1 of Y's 2 kinds (6 O at a mean 2.28 Å in the crystal)", "series": ["Capture at the levels of Co_Y in bixbyite Y₂O₃", "Capture at the (+1/0) level of Co_Y in bixbyite Y₂O₃, alone and with a neighbouring defect", "Capture at the (+1/0) level of defects on a site of Y in bixbyite Y₂O₃", "Capture at the (+1/0) level of Co on a cation's site, in several hosts"], "method": "Every value is calculated by DFT, and not measured, in our plane-wave PAW DFT code. Each is under its method's name: the screened hybrid HSE06; DD-r²SCAN, which is r²SCAN with a share of 1/ε∞ = 0.267 of unscreened exact exchange; the middle-range hybrid HISS; or plain r²SCAN, whose gap is too narrow. The cell has 160 sites, on r²SCAN's lattice, with one mean-value k-point and smooth cutoffs centred on 510 eV (HSE06 and HISS) and 540 eV (DD-r²SCAN and r²SCAN). Each charge's start came from a search of many sites, shapes and spins in r²SCAN and HSE06. HSE06 relaxed those starts. To find two states that a downhill path joins, one charge's structure is then given the other charge and relaxed. Each method relaxed both states at those spins, and followed each along the line through the minima, with closed shells kept unpolarised. Lower electronic states were searched for at both minima's structures, and not at the other points. The points take a looser SCF tolerance than the default, which moved a test's energy by under 0.2 meV. Where the carrier leaves its orbital on the defect, the difference of the two curves is extended as a straight line. Levels have Kumagai and Oba's correction (Phys. Rev. B 89, 195205), and count from that method's own band edges. The ions beyond the cell are added, as a second vibration that a point charge displaces, to the relaxation energies, Huang–Rhys factors, light, barriers and cross-sections. Cross-sections follow Alkauskas, Yan and Van de Walle (Phys. Rev. B 90, 075202), on each method's anharmonic curves. All take HSE06's electron–phonon coupling with the bands within 26 meV of the edge, uncorrected for the cell's charge, and a point charge's Sommerfeld factor at HSE06's harmonic mean mass. That analysis is by our own code. There is no spin–orbit coupling, dispersion term, vibrational entropy or narrowing of the gap by vibrations.", "lab_check": {"result": "This kind missed most of the marks that were set before it was compared with measurements. Only its levels passed. The figures are HSE06's, mostly for Si, Ge and GaN, and no gate oxide or silicon nitride was checked.", "levels": "Passed in HSE06 and DD-r²SCAN, and missed in the other two. 55 of 57 were found, and missed by 0.13 eV on average (10% of the gap), and by up to 0.67. DD-r²SCAN's missed by 0.13, HISS's by 0.18 and r²SCAN's by 0.28. Differences within a host missed by 0.14 eV, which is 90% of their mean size, though those over 0.2 eV had the right sign in 93% of pairs. The only three in oxides (Ga₂O₃ and ZnO) were all about 0.4 eV too shallow (34 to 71% of their depth). HSE06's gaps of GaN and AlN are 8% too narrow, and the other hybrids' 5 to 16% too wide. Oxides' gaps may be further off.", "relaxation_energies": "Missed. 20 were too large by 0.17 eV on average (53% of the measured mean), as an offset and not a factor, and the other hybrids' were larger still. In GaN about 0.07 eV of that comes from how the measured ones are defined. Changes within a host were good to 28%, and those over 0.1 eV had the right sign in 96% of pairs. Ten phonon energies were 37% too low, largely as they leave out the ions beyond the cell.", "light": "Missed. All 16 energies were too low, by 0.45 eV on average (17%; DD-r²SCAN's missed by 12% and HISS's by 11%) and by up to 1.3 in ZnO, though changes over 0.2 eV within a host all had the right sign. Ten widths in GaN were within 11% on average, but their order was unreliable.", "cross_sections": "Missed badly. 30 of 44 got a value. The 16 that release under three times their relaxation energy were off by a median factor of 10, and by up to 10⁵. The other 14 were off by a median factor of about 6,000, and by up to 10¹⁰ or more, nearly all too low, as were all 7 at attractive centres.", "barriers": "Missed. The cross-sections' own had a value for only 11, which missed by 0.02 eV on average, or as much as their size. Of the 16 classical barriers on the curves, 8 were under 0.1 eV, and the rest were 0.12 to 2.3 eV. So a high barrier or a small cross-section here doesn't show that the real capture is slow."}, "known_error": "A random sample, of 69 levels of 25 defects, was repeated in HSE06 in a cell about twice as large, at one k-point. In gaps over 2 eV the levels moved by 0.3% of the gap on average, the relaxation energies by 1.5% of their mean and the barriers by 5% of theirs. In narrower gaps those were 1.3%, 7% and 27%, the last mostly in a few cases. Cross-sections typically moved under twofold, but at worst by over 10⁵ (in Ge). By the later, fuller set of those repeats, about one in nine distances between the minima, and one in seven Huang–Rhys factors, moved by 10% or more. Searching 26 crossings in all coordinates changed their barriers by about 20% of their mean, and lowered 5 by over 0.1 eV. In a small cell, VASP's HSE06 repeated 172 sums of the two relaxation energies to 0.3% of their mean in the wider gaps, and to 0.5% in the narrower. In one more it ended in another electronic state, and was 55% higher. A barrier that rests on an extended curve is rough. Searching 47 defects again, with three times the random moves, found a state that was over 0.1 eV lower at 5 of their 154 stable charges (3%), all in oxides.", "definitions": "Q is the mass-weighted distance along the straight line from the higher charge's minimum (x = 0) to the lower's (x = 1). A charge's relaxation energy is its energy at the other's structure above its own minimum. Its phonon energy is from the cell's curvature along Q about that minimum, and its Huang–Rhys factor counts the phonons in its relaxation. A barrier on the curves is the least classical energy at which the two states meet, with the carrier at its band's edge. Tunnelling or a crossing off the line can make a real activation energy far lower, and a repulsive centre's field adds to it. Marcus's is (released − λ)²/4λ, for the mean relaxation energy λ, where the two are within twofold. A capture is inverted if it releases more than the final charge's relaxation energy. Light's energies are vertical ones, between the level and that band's edge. They're given where they lie in the gap and both charges keep the carrier on the defect, and don't show that it glows. A width is at half height, for a Gaussian. It takes one vibration along the line for all those in the cell, and so is narrower than they would give wherever soft and stiff ones both take part. A cross-section is for direct capture by many phonons alone, into one final structure, and is the coefficient over √(3kT/m), with the density-of-states mass. It leaves out capture through excited or hydrogen-like states, other vibrations, Auger capture and light, so a real one can be far larger. The carrier is taken to be in its band, though many oxides trap holes by themselves. A host's atom between the sites, with an empty site beside it, has sometimes just swung aside by about 1 Å, with its bonds whole. A small v is a vacancy.", "notes_with_values_in_HSE06_unless_they_name_another_method": ["In this host HSE06 traps a hole with no defect, about 0.13 eV from its band's edge. So a defect binds one only by as much as its level is deeper than that.", "Some of these results are doubtful; see the notes after them."], "band_gap_eV": {"HSE06": 5.66, "DD-r²SCAN": 6.82, "HISS": 6.42, "r²SCAN": 4.67}, "level_above_valence_band_eV": {"HSE06": 0.7, "DD-r²SCAN": 1.03, "HISS": 0.85, "r²SCAN": 0.64}, "distance_between_the_minima_u½Å": {"HSE06": 2.83, "DD-r²SCAN": 2.54, "HISS": 2.82, "r²SCAN": 2.93}, "longest_move_of_an_atom_Å": {"HSE06": 0.34, "DD-r²SCAN": 0.31, "HISS": 0.33, "r²SCAN": 0.36}, "part_of_each_relaxation_energy_from_ions_beyond_the_cell_eV": 0.29, "states": [{"charge": 1, "net_spin_μB": 3, "structure_in_HSE06": "One Co lies on a 6-fold site of Y, with 6 O at 1.84 to 2.29 Å.", "relaxation_is_a_rough_one_from_an_extended_curve_in": "r²SCAN", "relaxation_energy_eV": {"HSE06": 0.9, "DD-r²SCAN": 0.88, "HISS": 0.94, "r²SCAN": 0.9}, "phonon_energy_meV": {"HSE06": 35, "DD-r²SCAN": 35, "HISS": 34, "r²SCAN": 37}, "Huang_Rhys_factor": {"HSE06": 21.0, "DD-r²SCAN": 21.0, "HISS": 23.0, "r²SCAN": 20.0}}, {"charge": 0, "net_spin_μB": 4, "structure_in_HSE06": "One Co lies on a 6-fold site of Y, with 6 O at 2.02 to 2.18 Å.", "relaxation_energy_eV": {"HSE06": 1.21, "DD-r²SCAN": 1.13, "HISS": 1.29, "r²SCAN": 1.13}, "phonon_energy_meV": {"HSE06": 32, "DD-r²SCAN": 34, "HISS": 32, "r²SCAN": 30}, "Huang_Rhys_factor": {"HSE06": 33.0, "DD-r²SCAN": 29.0, "HISS": 35.0, "r²SCAN": 32.0}}], "electron_capture": {"reaction": "Co_Y(+1) + e⁻ → Co_Y(0)", "centre": "attractive", "energy_released_eV": {"HSE06": 4.96, "DD-r²SCAN": 5.79, "HISS": 5.58, "r²SCAN": 4.03}, "barrier_on_the_curves_eV": {"HSE06": "over 2.5", "DD-r²SCAN": "over 2.5", "HISS": "over 2.5", "r²SCAN": "over 2.5"}, "Marcus's_barrier_eV": {"HSE06": "over 2.5", "DD-r²SCAN": "over 2.5", "HISS": "over 2.5", "r²SCAN": 2.24}, "emitted_light_eV": {"HSE06": 3.75, "DD-r²SCAN": 4.66, "HISS": 4.28, "r²SCAN": 2.9}, "its_width_at_0_K_eV": {"HSE06": 0.55, "DD-r²SCAN": 0.54, "HISS": 0.57, "r²SCAN": 0.52}, "absorbed_light_that_frees_the_carrier_eV": {"DD-r²SCAN": 6.66}, "doubts_on_the_cross_section": "In HSE06 the capture releases over three times its relaxation energy, where one vibration gives far too little, and other routes usually take over. An attractive centre often captures much faster through its hydrogen-like states.", "direct_multiphonon_cross_section_at_300_K_cm²": {"HSE06": "under 1e-24", "DD-r²SCAN": "under 1e-24", "HISS": "under 1e-24", "r²SCAN": "under 1e-24"}, "in_HSE06": {"coupling_eV_per_u½Å": 0.12, "coupling_taken_at": "Co_Y(0)", "Sommerfeld_factor_at_300_K": 9.2}}, "hole_capture": {"reaction": "Co_Y(0) + h⁺ → Co_Y(+1)", "centre": "neutral", "energy_released_eV": {"HSE06": 0.7, "DD-r²SCAN": 1.03, "HISS": 0.85, "r²SCAN": 0.64}, "barrier_rests_on_an_extended_curve_in": "DD-r²SCAN and r²SCAN", "barrier_on_the_curves_eV": {"HSE06": 0.02, "DD-r²SCAN": 0.01, "HISS": 0.0, "r²SCAN": 0.03}, "Marcus's_barrier_eV": {"HSE06": 0.03, "DD-r²SCAN": 0.0, "HISS": 0.02, "r²SCAN": 0.03}, "emitted_light_eV": {"DD-r²SCAN": 0.15}, "absorbed_light_that_frees_the_carrier_eV": {"HSE06": 1.91, "DD-r²SCAN": 2.16, "HISS": 2.14, "r²SCAN": 1.77}, "doubts_on_the_cross_section": "A value over 1.5e-14 cm² passes what s-wave scattering allows at 300 K, so it only shows that the capture is very fast.", "direct_multiphonon_cross_section_at_300_K_cm²": {"HSE06": 1.3e-14, "DD-r²SCAN": 1.5e-14, "HISS": 2e-14, "r²SCAN": 9.9e-15}, "its_range_among_the_hybrids_in_decades": 0.2, "in_HSE06": {"coupling_eV_per_u½Å": 0.021, "coupling_taken_at": "Co_Y(+1)", "Sommerfeld_factor_at_300_K": 1.0, "coefficient_at_300_K_cm³_per_s": 9.2e-08, "cross_section_cm²": {"150 K": 2e-14, "450 K": 1e-14}, "its_activation_energy_near_300_K_eV": -0.02}}, "agreement_between_methods": {"the_level_lies": {"in the gap's lower half": "HSE06, DD-r²SCAN, HISS and r²SCAN"}, "the_lower_barrier_on_the_curves_is": {"the hole's": "HSE06, DD-r²SCAN, HISS and r²SCAN"}, "the_electron's_capture_is": {"inverted": "HSE06, DD-r²SCAN, HISS and r²SCAN"}, "the_hole's_capture_is": {"not inverted": "HSE06, HISS and r²SCAN", "inverted": "DD-r²SCAN"}, "range_of_λ_among_the_hybrids_as_percent_of_its_mean": 11}, "atoms_in_HSE06": {"orbital_that_takes_the_carrier": "By Löwdin's projections at x = 0.5 and one k-point, which can make like atoms differ, it has 20% on O1 (mostly p), 20% on O2 (mostly p), 16% on Co1 (mostly d), 14% on O4 (mostly p) and 14% on O3 (mostly p), and 1% on the half of the atoms that is furthest from the defect.", "bonds_and_near_distances_that_change_most_Å_from_+1_to_0": ["O1–Co1 1.843 → 2.173", "O2–Co1 1.844 → 2.173", "Y2–O1 2.478 → 2.277", "Y1–O2 2.473 → 2.277", "Y3–O1 2.452 → 2.259", "Y4–O2 2.451 → 2.259"], "columns": "atom | place at x = 0, in Å from the defect's middle | move to x = 1, in Å | moments at x = 0 and 1, in μB | Bader charges likewise", "nearest_atoms": ["Co1 | 0.00 0.00 0.00 | 0.01 0.00 -0.01 | 2.67 3.20 | 1.80 1.78", "O1 | 0.74 1.23 1.16 | 0.21 0.20 0.17 | 0.10 0.10 | -1.24 -1.43", "O2 | -0.74 -1.22 -1.17 | -0.21 -0.20 -0.17 | 0.10 0.10 | -1.24 -1.43", "O3 | 1.30 -1.28 0.84 | 0.03 0.02 0.01 | -0.07 0.16 | -1.30 -1.40", "O4 | -1.29 1.28 -0.85 | -0.03 -0.02 -0.01 | -0.07 0.16 | -1.30 -1.40", "O5 | -1.38 -1.00 1.48 | 0.04 0.05 -0.07 | 0.11 0.09 | -1.41 -1.43", "O6 | 1.40 1.02 -1.50 | -0.04 -0.06 0.08 | 0.10 0.09 | -1.41 -1.43", "Y1 | -2.63 -2.25 0.04 | 0.02 0.00 -0.07 | 0.01 0.01 | 2.23 2.23", "Y2 | 2.64 2.25 -0.06 | -0.02 0.00 0.07 | 0.01 0.01 | 2.23 2.23", "Y3 | -0.06 2.65 2.98 | 0.05 -0.01 -0.01 | 0.00 0.01 | 2.23 2.23", "Y4 | 0.07 -2.64 -3.00 | -0.05 0.01 0.01 | 0.00 0.01 | 2.23 2.23"]}, "curves_in_HSE06": {"columns": "x | Q in u½Å | the cell's energy in eV above its own minimum, of Co_Y(+1) | of Co_Y(0). Brackets mark a point that the curve leaves out, as one charge's electrons are changing their state there or before it, and a dash one that wasn't obtained.", "points": ["-1.00 | -2.83 | 2.668 | 6.311", "-0.81 | -2.28 | 1.461 | 4.511", "-0.59 | -1.67 | 0.649 | 3.052", "-0.39 | -1.11 | 0.246 | 2.103", "0.00 | 0.00 | 0.000 | 0.921", "0.25 | 0.71 | 0.061 | 0.504", "0.50 | 1.42 | 0.203 | 0.237", "0.75 | 2.12 | 0.378 | 0.061", "1.00 | 2.83 | 0.604 | 0.000", "1.38 | 3.90 | (0.874) | 0.134", "1.80 | 5.10 | – | 0.591", "2.24 | 6.36 | – | 1.387", "2.73 | 7.72 | – | 2.569"]}, "host_crystal": {"primitive_cell_Å": ["5.3045 5.3045 5.3045", "5.3045 -5.3045 -5.3045", "-5.3045 5.3045 -5.3045"], "supercell_matrix": [[-1, 1, 0], [0, -1, 1], [1, 2, 1]], "nearest_image_Å": 15, "means_over_directions_in_r²SCAN": {"optical_permittivity": 3.75, "static_permittivity": 12.8, "mean_longitudinal_optical_phonon_meV": 74}, "masses_of_one_band_and_valley_in_HSE06": {"electron": {"density_of_states": 0.52, "harmonic_mean": 0.52}, "hole": {"density_of_states": 2.9, "harmonic_mean": 2.5}}}, "notes_on_the_results": {"notes_with_values_in_HSE06_unless_they_name_another_method": ["This Co_Y(+1) lies 0.04 eV above the lowest that was found at that charge, which has a net spin of 1 μB against this one's 3. The level between the two charges' lowest states is at 0.74 eV from the valence band's edge.", "The search for starts, in HSE06 or r²SCAN, met a state a little under its own lowest Co_Y(+1), at this charge or another, in which the host had rearranged further or another defect had formed. That state wasn't taken as a start.", "When the lowest Co_Y(+1) was given an electron, it relaxed to a state 0.45 eV above the lowest Co_Y(0), which has a net spin of 4 μB against this one's 2.", "One carrier changes the net spin by only 1 μB, so no single capture joins the two charges' lowest states."]}, "run_times": ["HSE06 relaxation and search for lower electronic states in our DFT code, 4 runs (160 atoms): 71 to 111 s each on one H100.", "HSE06 in our DFT code: both charges' relaxations, the points of both curves, and the searches for lower electronic states (160 atoms): 578 s on one H100.", "HSE06 relaxation of the perfect supercell, and band edges in the primitive cell, in our DFT code (160 atoms): 20 s on one H200.", "HSE06 electron–phonon couplings with the band edges in our DFT code (160 atoms): 417 s on one H100.", "DD-r²SCAN in our DFT code: both charges' relaxations, the points of both curves, and the searches for lower electronic states (160 atoms): 983 s on one H100.", "DD-r²SCAN relaxation of the perfect supercell, and band edges in the primitive cell, in our DFT code (160 atoms): 20 s on one H200.", "HISS in our DFT code: both charges' relaxations, the points of both curves, and the searches for lower electronic states (160 atoms): 638 s on one H100.", "HISS relaxation of the perfect supercell, and band edges in the primitive cell, in our DFT code (160 atoms): 37 s on one H200.", "r²SCAN in our DFT code: both charges' relaxations, the points of both curves, and the searches for lower electronic states (160 atoms): 3,205 s on 32 vCPUs (AMD EPYC 9755).", "r²SCAN relaxation of the perfect supercell, and band edges in the primitive cell, in our DFT code (160 atoms): 18 s on 32 vCPUs (AMD EPYC)."]}